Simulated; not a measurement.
{"formula": "Rb2KPbF8", "space_group": "P2/m", "property": "orbital make-up of the electronic states", "method": {"name": "r²SCAN, with Löwdin's projections of the states", "program": "our DFT code", "known_error": "In our tests on 61 crystals, our DFT code and VASP agreed within 0.05 eV on a centre and 1 point on a share nine times in ten, but another choice of orbitals often changes a share by 10 to 60% of itself, and typically moves a centre by 0.1 eV, or by 0.3 for an early metal's d and 0.7 for a metal's p."}, "notes": ["Our DFT code projects the states on free atoms' orbitals, made orthogonal by Löwdin's method, and our own script averages over energy, so counts and shares are approximate.", "A shell's centre is the mean energy of the middle 80% of its filled states, over all its element's atoms, and its marks are the means around their 10% and 90% points. Its count includes its share of the bonds, so a formally empty shell has one too.", "What a shell has below the lowest energy that is counted, as in the 2s bands of N, O and F, is left out, so its count can be short.", "Energies are from the valence-band top, and states are counted down to −12 eV, or −17 for Rb 4p, K 3p and Pb 6s. A shell may have gaps between its marks, so its centre is a mean and needn't be a level. Weight in a distant band can pull a mark far out, and the centre too.", "The shares of the highest filled and the lowest empty state are means over any states that are degenerate with them. Those within 0.3 eV can differ, since a flatter band nearby can outweigh that state.", "The rest of the states lies in shells that aren't named, such as most elements' outer s, or in no orbital, as between the atoms. Most metals' empty p shells aren't projected on, so their neighbours' counts and shares take in part of that weight.", "These states are calculated without spin–orbit coupling, which would split Pb 6p and Rb 4p.", "The remaining notes are on the crystal's structure and ground state.", "Where the moments lie on non-metals, the gap in r²SCAN can be far narrower than a hybrid functional's.", "r²SCAN can choose the wrong magnetic order, or give one to a crystal that really has none."], "caution": "The crystal's structure or ground state is in some doubt; see the notes after the results.", "structure": {"cell": {"a": 4.975, "b": 8.099, "c": 5.867, "beta": 95.9}, "sites": [["Rb", "2i", 0, 0.2569, 0], ["K", "1g", 0.5, 0, 0.5], ["Pb", "1h", 0.5, 0.5, 0.5], ["F", "2m", 0.0109, 0, 0.6686], ["F", "2n", 0.125, 0.5, 0.311], ["F", "4o", 0.4213, 0.3066, 0.7207]], "relaxed_in": "r²SCAN", "starting_structure": "a calculated one from the Alexandria database"}, "values": {"filled_shells": {"Rb 4p": {"electrons_per_atom": 6.0, "centre_eV": -6.52, "lower_mark_eV": -6.7, "upper_mark_eV": -6.2}, "K 3p": {"electrons_per_atom": 6.0, "centre_eV": -9.32, "lower_mark_eV": -9.4, "upper_mark_eV": -9.2}, "Pb 6s": {"electrons_per_atom": 0.8, "centre_eV": -5.45, "lower_mark_eV": -5.8, "upper_mark_eV": -5.3}, "Pb 6p": {"electrons_per_atom": 0.7, "centre_eV": -2.33, "lower_mark_eV": -2.5, "upper_mark_eV": -1.7}, "F 2p": {"electrons_per_atom": 5.6, "centre_eV": -0.93, "lower_mark_eV": -2.7, "upper_mark_eV": -0.2}}, "shares_within_0.3_eV_of_the_valence_band_top_percent": {"F 2p": 98, "the rest": 2}, "shares_within_0.3_eV_of_the_conduction_band_bottom_percent": {"F 2p": 96, "the rest": 4}, "shares_of_the_highest_filled_state_percent": {"F 2p": 99, "the rest": 1}, "shares_of_the_lowest_empty_state_percent": {"F 2p": 94, "the rest": 6}, "other_spins_edge_below_the_valence_band_top_eV": 0.04, "other_spins_edge_above_the_conduction_band_bottom_eV": 2.05, "top_and_bottom_have_opposite_spins": false}, "ground_state": {"method": "r²SCAN", "program": "our DFT code", "energy_above_hull_meV_per_atom": 50, "magnetic_order": "ferromagnetic", "kind_of_order_is_decided_in_this_method": false}, "notes_on_the_results": {"notes": ["The highest energy at which Rb 4p holds most of the states is −6.38 eV, and the next band begins 0.80 eV above that. The highest energy at which K 3p holds most of the states is −9.13 eV, and the next band begins 2.25 eV above that.", "The remaining notes are on the crystal's structure and ground state.", "The magnetic order is undecided, since the lowest states are too close to rank with confidence."]}, "run_times": {"this_property": ["Our DFT code, r²SCAN single point with density of states (12 atoms, 75 k-points, 770-point k-mesh for the density of states, spin-polarised): 69 s on 16 vCPUs (Intel Xeon)."]}}